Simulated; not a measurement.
{"formula": "TiTaMoGa", "space_group": "P4mm", "property": "Bader charges", "method": {"name": "r²SCAN, with Bader's analysis of the density", "program": "our DFT code", "known_error": "In our tests on over 100 crystals, our DFT code's and VASP's mean charges of an element differed by 0.01 e in the median, and by about 0.3 e at most, in perchlorates, where our DFT code's match a calculation with all the electrons."}, "notes": ["A Bader charge is not an oxidation state: in a salt it's usually smaller, and in an alloy it also counts how the atoms share the space.", "Our own script averages the atoms' charges, and gives any maximum of the density on a bond between two like atoms of a non-metal or metalloid to those atoms.", "Electrons between the atoms, as in an electride, count as an atom's unless the density has a maximum there.", "The values leave out spin–orbit coupling."], "structure": {"cell": {"a": 3.279, "c": 5.996}, "sites": [["Ti", "1a", 0, 0, 0], ["Ta", "1a", 0, 0, 0.4885], ["Mo", "1b", 0.5, 0.5, 0.2441], ["Ga", "1b", 0.5, 0.5, 0.7513]], "relaxed_in": "r²SCAN", "starting_structure": "a calculated one from the Alexandria database"}, "values": {"mean_charges_e": {"Ti": 1.18, "Ta": 0.52, "Mo": -0.78, "Ga": -0.92}, "mean_basin_volumes_Å3": {"Ti": 10.7, "Ta": 16.4, "Mo": 19.1, "Ga": 18.2}}, "ground_state": {"method": "r²SCAN", "program": "our DFT code", "energy_above_hull_meV_per_atom": 36, "magnetic_order": "none"}, "run_times": {"this_property": ["Our DFT code, r²SCAN single point with Bader charges (4 atoms, 3,136 k-points): 42 s on 4 vCPUs (Intel Xeon)."]}}